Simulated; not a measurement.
{"formula": "BaZrGeO5", "space_group": "C2/c", "property": "spin–orbit splittings at the band edges", "method": {"name": "r²SCAN with spin–orbit coupling", "program": "dft", "known_error": "In our tests on 11 semiconductors with no atom heavier than tellurium, r²SCAN's split-off energies were typically 5% under the measured ones (in Carrier and Wei, arXiv:cond-mat/0403409), while its gaps are usually too narrow, and its spin splittings have had only one test against measurement (Sakano et al., arXiv:1205.3005)."}, "notes": ["The bands, and so the gap, were made self-consistent with spin–orbit coupling, with no atom moved.", "The crystal has an inversion, which with time reversal keeps every level twofold, so no band's spins are split.", "Coordinates of k are in the reciprocal axes of the conventional cell.", "The remaining notes are on the crystal's structure and ground state.", "The gap in r²SCAN is typically 20 to 30% too narrow, by our tests."], "values": {"r²SCAN_gap_without_the_coupling_eV": 4.22, "r²SCAN_gap_with_the_coupling_eV": 4.21, "valence_top_at": "zone-boundary point k = (0.5, 0.5, 0)", "conduction_bottom_at": "Γ", "valence_spin_splitting_meV": 0, "valence_spin_splitting_coefficient_α_eV_Å": 0, "conduction_spin_splitting_meV": 0, "conduction_spin_splitting_coefficient_α_eV_Å": 0}, "structure": {"cell": {"a": 7.156, "b": 9.597, "c": 7.636, "beta": 113.46}, "sites": [["Ba", "4e", 0, 0.332, 0.25], ["Zr", "4a", 0, 0, 0], ["Ge", "4e", 0, 0.687, 0.25], ["O", "4e", 0, 0.0661, 0.25], ["O", "8f", 0.0914, 0.207, 0.6117], ["O", "8f", 0.1903, 0.425, 0.9054]], "relaxed_in": "r²SCAN", "starting_structure": "a calculated one from the Alexandria database"}, "ground_state": {"method": "r²SCAN", "program": "dft", "energy_above_hull_meV_per_atom": 13, "magnetic_order": "none"}, "notes_on_the_results": {"notes": ["Without the coupling, neither edge is a threefold level that lies clear of the other bands, so no split-off energy is given."]}, "run_times": {"this_property": ["r²SCAN+SOC single point with band energies (16 atoms, 45 k-points, with a search for the band edges over many further k-points): 18 s on 16 vCPUs (AMD EPYC)."]}}